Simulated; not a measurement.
{"formula": "HfS2", "space_group": "R-3m", "property": "point defect", "of": {"defect": "P on S's site"}, "method": {"name": "HSE06 supercell at one k-point, with the atoms held where r²SCAN+rVV10 left them after a search in PBEsol, and corrected for its size", "program": "VASP 6.6.1, with our DFT code for the band gap and the permittivities, and pydefect 0.10.1 for the correction", "known_error": "Only two deep acceptors' levels were checked, which were 0.06 and 0.13 eV deeper than measured."}, "notes": ["Charges from +3 to −1 were calculated, in a supercell of 48 atoms whose images lie 10.3 Å apart. There, at one mean-value k-point, away from Γ, VASP relaxed 15 defect structures with PBEsol, and then, with r²SCAN+rVV10, the best at each charge that the defect held. A relaxation stops, often at its first step in the second functional, once it is predicted to gain under 4 meV more in the first or 8 meV in the second, and that gain is counted. One that runs out of steps may have up to 50 meV left. The size correction (after Kumagai and Oba) uses a static permittivity of 5 to 36 by axis.", "VASP then ran HSE06 on six of the defect's structures and on the perfect cell, with the atoms held. Those are the states that were stable in r²SCAN or might become so, and the hybrid hasn't tested any other charge. The valence-band top is the perfect cell's highest level, moved by r²SCAN's step from its k-point to the true top, and the gap of 1.8 eV is HSE06's by our DFT code. These values leave out spin–orbit coupling, which hardly changes the ground state's gap.", "Only the nearest neighbours are listed, so longer bonds may be left out.", "The remaining notes are on the crystal's structure and ground state.", "The gap in r²SCAN+rVV10 is typically 20 to 30% too narrow, by our tests."], "caution": "Some of these results are doubtful; see the notes after them.", "values": {"host_band_gap_eV": 1.78, "stable_charges": null, "transition_levels": [{"charges": "+3/0", "above_valence_band_eV": null, "below_conduction_band_eV": null}, {"charges": "0/-1", "above_valence_band_eV": 0.68, "below_conduction_band_eV": 1.1}]}, "structure": {"cell": {"a": 3.633, "c": 18.021}, "sites": [["Hf", "3a", 0, 0, 0], ["S", "6c", 0, 0, 0.2536]], "relaxed_in": "r²SCAN+rVV10", "starting_structure": "a calculated one from the Alexandria database"}, "ground_state": {"method": "r²SCAN+rVV10", "program": "our DFT code", "energy_above_hull_meV_per_atom": 7, "magnetic_order": "none"}, "notes_on_the_results": {"notes": ["The study in r²SCAN has these doubts. The closed shell at a charge of +1 came out unstable beside a stable open one, from whose structure it wasn't started. So a lower form or spin of it may have been missed, and its energy and levels aren't settled. That charge may be the lowest in mid-gap, so the energy there isn't settled. The hybrid ran only on its structures, so a level beside a charge of +1 isn't settled here either.", "As the Fermi level rises through the gap, the defect's charge seems to go from +3 to 0, then −1. (+3/0) isn't settled, and came out 0.60 eV above the valence-band top and 1.18 eV below the conduction-band bottom. It takes more than one electron at once (negative U), and there the charge +2 lies 0.33 eV higher and +1 lies 0.02 eV higher. (0/−1) lies 0.68 eV above the valence-band top and 1.10 eV below the conduction-band bottom.", "Counting from the valence-band top, the study from r²SCAN+rVV10's energies, in the same gap, has (+3/0) at 0.43 eV; (0/−1) at 0.70 eV. Not all of that study's levels are settled.", "At a charge of −1, it has 3 Hf at 2.51 Å, where S had 3 Hf at 2.54 Å. At a charge of 0, with one unpaired electron and 47% of the atoms' spin on one P, it has 3 Hf at 2.57 Å, where S had 3 Hf at 2.54 Å. At a charge of +3, it has 2 S at 2.11 to 2.21 Å and 2 Hf at 2.50 to 2.70 Å, where S had 3 Hf at 2.54 Å (of which 1 Hf is now 3.85 Å away), and lies 1.7 Å off the site, and one Hf atom has moved 1.3 Å away from the defect's site.", "The remaining notes are on the crystal's structure and ground state.", "The crystal lies 7 meV per atom above another structure of this formula, in space group P-3m1."]}, "run_times": {"this_property": ["Our DFT code, r²SCAN single point, 2 runs (3 atoms): 3 s (196 k-points) and 4 s (500 k-points) on 4 vCPUs (AMD EPYC).", "Our DFT code, r²SCAN single point with band energies, 3 runs (3 atoms): from 5 s (196 k-points, bands at 16 k-points) to 6 s (196 k-points, bands at 99 k-points) on 4 vCPUs (AMD EPYC), summing to 16 s.", "Our DFT code, HSE06 single point with band energies (3 atoms, 256 k-points, bands at 3 k-points): 31 s on 16 vCPUs (AMD EPYC).", "Our DFT code, r²SCAN DFPT Γ-point phonons, permittivity and Born charges with their ground state (3 atoms, 242 k-points, further k-points of its own for the field's response): 21 s on 4 vCPUs (AMD EPYC).", "pydefect, finite-size charge corrections, 27 runs: 2 to 4 s each on 4 vCPUs, summing to 72 s.", "Its runs, timed or not, include those on the perfect crystal, and the semilocal search for the defect's structures."]}}